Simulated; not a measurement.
{"formula": "BaZrO3", "space_group": "Pm-3m", "property": "phonon-limited carrier mobility", "of": {"carriers": "electrons"}, "method": {"name": "An attempt at the iterated Boltzmann equation with all phonons and electron–phonon matrix elements in PBEsol at the structure given, dipoles and quadrupoles included, on bands that our own script fitted to HSE06's, with spin–orbit coupling in the bands but not in the permittivities", "program": "ABINIT 10.8.3, and our DFT code for HSE06's bands", "known_error": "In our tests it found imaginary phonons in several crystals that exist at 300 K, among them halides of silver and thallium, and cubic perovskites."}, "notes": ["In an oxide whose conduction band is made of d states, as this one's may be, the electrons drag a distortion of the lattice along. This calculation leaves that out, and gave two such oxides five and eight times their measured mobilities.", "The remaining notes are on the crystal's structure and ground state.", "The gap in r²SCAN is typically 20 to 30% too narrow, by our tests."], "caution": "Some of these results are doubtful; see the notes after them.", "values": {"drift_mobility_300K_cm2_per_V_s": null}, "structure": {"cell": {"a": 4.205}, "sites": [["Ba", "1a", 0, 0, 0], ["Zr", "1b", 0.5, 0.5, 0.5], ["O", "3c", 0, 0.5, 0.5]], "relaxed_in": "r²SCAN", "starting_structure": "a measured one from the Crystallography Open Database"}, "measured": ["The measured static permittivity is 36, by dielectric measurements, on a polycrystal (Levin et al., Journal of Solid State Chemistry, 2003).", "A static permittivity can change greatly with temperature where a phonon is soft."], "ground_state": {"method": "r²SCAN", "program": "our DFT code", "energy_above_hull_meV_per_atom": 0, "magnetic_order": "none"}, "notes_on_the_results": {"notes": ["No value is given, since the crystal has imaginary phonons in PBEsol at this structure, which wasn't relaxed in PBEsol. The crystal may distort, or be held by its atoms' own motion, or PBEsol may be wrong at this structure.", "The run's numbers follow all the same, and may be far off. Its mobility at 300 K came out at 56 cm²/(V s). The imaginary phonons, which reach about 8.4i meV, are left out of the scattering. Real phonons near zero energy scatter too strongly, since nothing here stiffens them as the atoms' own motion would at 300 K.", "The electrons lie in one valley at Γ. The band nearest the gap holds 73% of the electrons, and the next bands hold the rest.", "Averaged over the electrons at 300 K, their conductivity mass is 0.58 mₑ and their density-of-states mass 1.02 mₑ. The mobility and that conductivity mass imply that they lose their momentum every 19 fs.", "With PBEsol's gap widened by 1.56 eV, as much as HSE06 widens it, and without spin–orbit coupling, the electronic permittivity is 4.3. The highest phonon has 97 meV.", "With a third as many wavevectors for the carriers, the mobility is 9% higher, so a finer mesh would probably lower it further."]}, "run_times": {"this_property": ["ABINIT, PBEsol search for band valleys with its ground state (5 atoms, bands with spin–orbit coupling): 10 min on 32 vCPUs (AMD EPYC).", "ABINIT, PBEsol DFPT electron–phonon coupling with its ground state and iterative Boltzmann mobilities, completed despite an imaginary phonon (5 atoms, 4×4×4 q-mesh, k-meshes up to 46×46×46 near the band edge, bands with spin–orbit coupling): 57 min on 60 vCPUs (AMD EPYC)."]}}